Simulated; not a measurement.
{"formula": "RaPdTeO6", "space_group": "P312", "property": "electric field gradients and quadrupole couplings", "method": {"name": "r²SCAN", "program": "dft", "known_error": "In our tests on 74 crystals, 83 quadrupole couplings of various elements lay typically 10% from the measured ones, and within 25% four times in five, though small ones can be far off."}, "notes": ["The gradients are for atoms at rest. Vzz is the tensor's principal value of largest size. A coupling is the size of eQVzz/h, for the isotope's tabulated quadrupole moment Q (Stone, IAEA, INDC(NDS)-0833, 2021).", "Spin–orbit coupling is left out, which can move the gradients at and beside Te. In our tests it moved some heavy elements' by next to nothing, and Bi's in Bi₂Se₃ by over half.", "We haven't compared a gradient at Ra with measurement, so the known error doesn't cover it.", "The remaining notes are on the crystal's structure and ground state.", "Nearly all the compounds of Ra from which the hull is built are copies of like elements' compounds, so a missing competing phase is likelier than usual.", "In our tests on compounds of Rh, Ir, Pd, Pt or Au with oxygen or a halogen, the gap in r²SCAN was typically 30 to 50% narrower than HSE06's, which may itself be too wide."], "structure": {"cell": {"a": 5.234, "c": 6.027}, "sites": [["Ra", "1a", 0, 0, 0], ["Pd", "1d", "1/3", "2/3", 0.5], ["Te", "1f", "2/3", "1/3", 0.5], ["O", "6l", 0.3817, 0.0096, 0.6818]], "relaxed_in": "r²SCAN", "starting_structure": "a guess, made by putting other elements into another crystal's structure, with its cell estimated from like compounds, by learned potentials and a fit to DFT's volumes"}, "values": {"sites": {"Ra": {"Vzz_1e21_V_per_m2": -43.6, "asymmetry": 0.0}, "Pd": {"Vzz_1e21_V_per_m2": null}, "Te": {"Vzz_1e21_V_per_m2": 4.85, "asymmetry": 0.0}, "O": {"Vzz_1e21_V_per_m2": -12.5, "asymmetry": 0.68, "Vzz_axis": "at 90° to its shortest bond (to Te)", "isotope": "17O", "quadrupole_coupling_size_MHz": 7.73, "highest_NQR_line_MHz": 2.16}}}, "ground_state": {"method": "r²SCAN", "program": "dft", "energy_above_hull_meV_per_atom": 0, "magnetic_order": "none"}, "notes_on_the_results": {"notes": ["In 10²¹ V/m², Vzz comes out as +1.83 (asymmetry 0.00) at Pd. That isn't given as a value, since it's what is left of large parts that cancel, on which our codes have disagreed.", "By Löwdin's projections, O's p orbital along the axis of Vzz holds 1.87 electrons, and the two across it 1.55 each on average. These counts move charge from anions to cations, so they compare only between sites with like neighbours, and to about 0.03 electron. In our tests such counts followed large changes of a gradient, but not always those of about 10%."]}, "run_times": {"this_property": ["r²SCAN single point with electric field gradients (9 atoms, 294 k-points): 32 s on 4 vCPUs (Intel Xeon).", "r²SCAN single point (9 atoms, 294 k-points): 32 s on 4 vCPUs (Intel Xeon).", "Together these used 4.3 vCPU-minutes."]}}